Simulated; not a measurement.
{"formula": "Ni2Rh2Ir", "space_group": "R-3m", "property": "orbital make-up of the electronic states", "method": {"name": "r²SCAN, with Löwdin's projections of the states", "program": "our DFT code", "known_error": "In our tests on 61 crystals, our DFT code and VASP agreed within 0.05 eV on a centre and 1 point on a share nine times in ten, but another choice of orbitals often changes a share by 10 to 60% of itself, and typically moves a centre by 0.1 eV, or by 0.3 for an early metal's d and 0.7 for a metal's p."}, "notes": ["Our DFT code projects the states on free atoms' orbitals, made orthogonal by Löwdin's method, and our own script averages over energy, so counts and shares are approximate.", "A shell's centre is the mean energy of the middle 80% of its filled states, over all its element's atoms, and its marks are the means around their 10% and 90% points. Its count includes its share of the bonds, so a formally empty shell has one too.", "Energies are from the Fermi level, and states are counted down to −12 eV. A shell may have gaps between its marks, so its centre is a mean and needn't be a level. Weight in a distant band can pull a mark far out, and the centre too.", "Densities of states are of both spins, and are converged to about 5%, except beside narrow peaks and in dips. Those at the Fermi level are averaged over about 0.1 eV, so beside a steep edge they take in its tail.", "The rest of the states lies in shells that aren't named, such as most elements' outer s, or in no orbital, as between the atoms. Most metals' empty p shells aren't projected on, so their neighbours' counts and shares take in part of that weight.", "These states are calculated without spin–orbit coupling, which would split Ir 5d.", "The remaining notes are on the crystal's structure and ground state.", "r²SCAN can give a metal moments that are too large, or that the real one lacks, and can choose the wrong order."], "caution": "The crystal's structure or ground state is in some doubt; see the notes after the results.", "structure": {"cell": {"a": 2.652, "c": 31.576}, "sites": [["Ni", "6c", 0, 0, 0.197], ["Rh", "6c", 0, 0, 0.4038], ["Ir", "3a", 0, 0, 0]], "relaxed_in": "r²SCAN", "starting_structure": "a calculated one from the Alexandria database"}, "values": {"filled_shells": {"Ni 3d": {"electrons_per_atom": 8.7, "centre_eV": -2.2, "lower_mark_eV": -4.0, "upper_mark_eV": -0.7}, "Rh 4d": {"electrons_per_atom": 8.2, "centre_eV": -3.18, "lower_mark_eV": -5.7, "upper_mark_eV": -0.7}, "Ir 5d": {"electrons_per_atom": 7.8, "centre_eV": -3.93, "lower_mark_eV": -6.7, "upper_mark_eV": -0.8}}, "states_at_the_fermi_level_per_eV_per_atom": 1.2, "mean_states_per_eV_per_atom_in_ranges_from_the_fermi_level": {"−1.5 to 0 eV": 1.48, "−0.3 to 0 eV": 1.17, "0 to 0.3 eV": 1.22, "0 to 1.5 eV": 0.88}, "shares_at_the_fermi_level_percent": {"Ni 3d": 43, "Rh 4d": 35, "Ir 5d": 17, "the rest": 6}, "states_at_the_fermi_level_per_eV_per_atom_of_its_element": {"Ni 3d": 1.3, "Rh 4d": 1.04, "Ir 5d": 1.01}}, "ground_state": {"method": "r²SCAN", "program": "our DFT code", "energy_above_hull_meV_per_atom": 71, "magnetic_order": "antiferromagnetic", "kind_of_order_is_decided_in_this_method": false}, "notes_on_the_results": {"notes": ["Within 1.5 eV of the Fermi level the density of states, per eV and atom and averaged over about 0.1 eV, is highest (2.02) at the lower end of that range. Within 1.5 eV of the Fermi level it is lowest (0.30) at +1.40 eV.", "The remaining notes are on the crystal's structure and ground state.", "The magnetic order is undecided, since the lowest states are too close to rank with confidence."]}, "run_times": {"this_property": ["Our DFT code, r²SCAN single point with density of states (10 atoms, 15×15×15 k-mesh, 28×28×28 k-mesh for the density of states, spin-polarised): 4.6 min on 16 vCPUs (AMD EPYC)."]}}